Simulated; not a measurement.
{"formula": "Au5Ga2Sb2", "space_group": "P-1", "property": "plasma frequency and Fermi velocity", "method": {"name": "r²SCAN", "program": "The DFT code and BoltzTraP2 26.3.1", "known_error": "In our tests on 28 metals, its plasma frequencies missed the measured ones by 13% in the median and were mostly too high, most of all in the magnets Fe and FeSn, at 1.7 and 2.6 times the measured."}, "notes": ["BoltzTraP2 interpolated the bands from 4802 irreducible k-points. The sums over the Fermi surface are at 300 K, without spin–orbit coupling. The plasma frequency is Drude's, unscreened. All electrons are taken to have one mean free path λ, which isn't calculated. Correlations that make electrons heavier are left out."], "structure": {"cell": {"a": 4.054, "b": 6.799, "c": 7.104, "alpha": 91.27, "beta": 106.91, "gamma": 98.09}, "sites": [["Au", "1a", 0, 0, 0], ["Au", "2i", 0.3211, 0.2988, 0.5304], ["Au", "2i", 0.4186, 0.686, 0.0526], ["Ga", "2i", 0.0152, 0.5303, 0.2575], ["Sb", "2i", 0.3312, 0.912, 0.7081]], "relaxed_in": "r²SCAN", "starting_structure": "a calculated one from the Alexandria database"}, "values": {"plasma_frequency_eV": 5.64, "rms_fermi_velocity_1e5_m_per_s": 8.5, "resistivity_times_mean_free_path_1e-16_ohm_m2": 14.0, "lowest_plasma_frequency_eV": 5.03, "highest_plasma_frequency_eV": 6.47, "resistivity_times_mean_free_path_along_best_axis_1e-16_ohm_m2": 11.2, "resistivity_times_mean_free_path_along_worst_axis_1e-16_ohm_m2": 17.2}, "ground_state": {"method": "r²SCAN", "program": "dft", "energy_above_hull_meV_per_atom": 66, "magnetic_order": "none"}, "notes_on_the_results": {"notes": ["The plasma frequency is 6.47 eV at 19° from the normal to the bc plane, 5.33 at 19° from b and 5.03 at 3° from c, with a root mean square of 5.64. On their own k-mesh, these sums have 0.35 states per eV and atom at the Fermi level.", "The resistivity times λ is 11.2 × 10⁻¹⁶ Ω m² at 25° from the normal to the bc plane, 15.0 at 13° from [1−10] and 17.2 at 7° from c, with a harmonic mean of 14.0."]}, "run_times": {"this_property": ["r²SCAN single point with band energies, 12 runs (9 atoms, 264 k-points): from 13 s (bands at 320 k-points) to 39 s (bands at 960 k-points) on 16 vCPUs, summing to 5.3 min.", "BoltzTraP2, band interpolation and Boltzmann transport, 3 runs (9 atoms, 7 bands): from 10 s (226 irreducible k-points) to 19 s (1,712 irreducible k-points) on 4 vCPUs (AMD EPYC), summing to 41 s.", "BoltzTraP2, band interpolation and Boltzmann transport (9 atoms, 7 bands, 4,802 irreducible k-points): 52 s on 32 vCPUs (Intel Xeon).", "Together these used 1.9 vCPU-hours."]}}